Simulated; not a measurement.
{"formula": "Ca3PtSb2", "space_group": "Pnma", "property": "electric field gradients and quadrupole couplings", "method": {"name": "r²SCAN+rVV10", "program": "dft", "known_error": "In our tests on 74 crystals, 83 quadrupole couplings of various elements lay typically 10% from the measured ones, and within 25% four times in five, though small ones can be far off."}, "notes": ["The gradients are for atoms at rest. Vzz is the tensor's principal value of largest size. A coupling is the size of eQVzz/h, for the isotope's tabulated quadrupole moment Q (Stone, IAEA, INDC(NDS)-0833, 2021). A site's number counts its element's sites in the structure's order.", "Spin–orbit coupling is left out, which can move the gradients at and beside Pt and Sb. In our tests it moved some heavy elements' by next to nothing, and Bi's in Bi₂Se₃ by over half.", "The remaining notes are on the crystal's structure and ground state.", "The ground state's band edges weren't searched for again with spin–orbit coupling, so its gap with that may be too wide. The ground state's two gaps alone don't show whether spin–orbit coupling has inverted the bands.", "Without spin–orbit coupling, a narrow gap in r²SCAN+rVV10 of a compound of Sb, Te, Hg or Tl can be too wide as well as too narrow."], "caution": "Some of these results are doubtful; see the notes after them.", "values": {"sites": {"Ca1": {"Vzz_1e21_V_per_m2": -1.22, "asymmetry": 0.87, "isotope": "43Ca", "quadrupole_coupling_size_MHz": 1.2, "highest_NQR_line_MHz": 0.237}, "Ca2": {"Vzz_1e21_V_per_m2": -2.61, "asymmetry": 0.76, "isotope": "43Ca", "quadrupole_coupling_size_MHz": 2.57, "highest_NQR_line_MHz": 0.517}, "Ca3": {"Vzz_1e21_V_per_m2": 2.12, "asymmetry": 0.03, "isotope": "43Ca", "quadrupole_coupling_size_MHz": 2.09, "highest_NQR_line_MHz": 0.448}, "Pt": {"Vzz_1e21_V_per_m2": null}, "Sb1": {"Vzz_1e21_V_per_m2": 13.6, "asymmetry": 0.95, "Vzz_axis": "at 14° to its shortest bond (to Pt)", "isotope": "121Sb", "quadrupole_coupling_size_MHz": 179, "highest_NQR_line_MHz": 47.6}, "Sb2": {"Vzz_1e21_V_per_m2": 12.8, "asymmetry": 0.87, "Vzz_axis": "along b", "isotope": "121Sb", "quadrupole_coupling_size_MHz": 167, "highest_NQR_line_MHz": 45.2}}}, "structure": {"cell": {"a": 12.231, "b": 4.546, "c": 11.789}, "sites": [["Ca", "4c", 0.0544, 0.25, 0.1219], ["Ca", "4c", 0.2303, 0.25, 0.7985], ["Ca", "4c", 0.3819, 0.25, 0.0488], ["Pt", "4c", 0.1225, 0.25, 0.3653], ["Sb", "4c", 0.3054, 0.25, 0.4977], ["Sb", "4c", 0.4924, 0.25, 0.8058]], "relaxed_in": "r²SCAN+rVV10", "starting_structure": "a calculated one from the Alexandria database"}, "ground_state": {"method": "r²SCAN+rVV10", "program": "dft", "energy_above_hull_meV_per_atom": 6, "magnetic_order": "none"}, "notes_on_the_results": {"notes": ["In 10²¹ V/m², Vzz comes out as +49.5 (asymmetry 0.12) at Pt. That isn't given as a value, since this run lacks the harder PAW data that we use for that element.", "By Löwdin's projections, Sb1's p orbital along the axis of Vzz holds 1.27 electrons, and the two across it 1.44 each on average; Sb2's p orbital along the axis of Vzz holds 1.27 electrons, and the two across it 1.40 each on average. These counts move charge from anions to cations, so they compare only between sites with like neighbours, and to about 0.03 electron. In our tests an imbalance of under 0.2 electron followed the gradient poorly.", "Where the asymmetry is near 1, Vzz's sign and axis say little."]}, "run_times": {"this_property": ["r²SCAN+rVV10 single point with electric field gradients, 2 runs (24 atoms): 24 s (144 k-points) and 66 s (288 k-points) on 16 vCPUs.", "r²SCAN+rVV10 single point (24 atoms, 144 k-points): 35 s on 16 vCPUs (AMD EPYC).", "Together these used 33 vCPU-minutes."]}}